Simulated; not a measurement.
{"series": "Binding of L, with a charge of −2, to give Mn(II) with 1 × L, at a net charge of 0", "what_changes": "the ligand L", "about": "These values are gathered from the members' own records, and the series may have further members that aren't given here. A pair of members is compared in the methods that have both. The methods disagree on it if two put it in opposite orders, each by more than any stated margin, and it's otherwise too close to tell if one is within that margin. Signs are counted likewise. A percentage is null where the mean size is within the margin. Agreement between methods doesn't show that they're right.", "quantities": [{"quantity": "log₁₀ K of binding, with 12 outer waters", "methods_and_checks": ["Single points in def2-TZVPD and SMD water, with any CCSD(T) in a local approximation (DLPNO) and near its basis limit, on B3LYP-D4's structures and vibrations of the lowest forms that a learned potential proposed, at 25 °C. Any CCSD(T) has ωB97M-V's outer waters. All methods share their arrangements, which scatter by about 6 kJ/mol a solute, so small differences between members may be chance. Against 553 binding constants that were measured, or follow from measured constants, ωB97M-V's values with 12 outer waters were 2.5 powers of ten off on average (50% of their mean size), with a mean error of +1.8. The other methods' average misses were: PBE0-D3(BJ) 3.3, r²SCAN-D4 2.9, CCSD(T) 2.5 (on 131). Between like-charged cases that differ only in the ion or the ligand, the 2741 changes were off by 67% of their measured mean size, and 92% of the 1754 of a power of ten or more had the right sign. Within one oxidation state, the 2708 changes were off by 67% of their measured mean size, and 92% of the 1736 of a power of ten or more had the right sign. The check of ωB97M-V, whose marks were 2 powers of ten, 50% and 85%, was missed."], "members": [{"member": "1-hydroxyethane-1,1-diphosphonate, as C₂H₆O₇P₂²⁻", "note": "[Mn(H₂O)₆]²⁺ + C₂H₆O₇P₂²⁻ ⇌ [Mn(C₂H₆O₇P₂)(H₂O)₄] + 2 H₂O.", "ωB97M-V": 5.7, "PBE0-D3(BJ)": 7.3, "r²SCAN-D4": 6.3}, {"member": "L-tartrate, as C₄H₄O₆²⁻", "note": "[Mn(H₂O)₆]²⁺ + C₄H₄O₆²⁻ ⇌ [Mn(C₄H₄O₆)(H₂O)₃] + 3 H₂O.", "ωB97M-V": 2.1, "PBE0-D3(BJ)": 3.9, "r²SCAN-D4": 3.5}, {"member": "catecholate, as C₆H₄O₂²⁻", "note": "[Mn(H₂O)₆]²⁺ + C₆H₄O₂²⁻ ⇌ [Mn(C₆H₄O₂)(H₂O)₄] + 2 H₂O.", "ωB97M-V": 11.9, "PBE0-D3(BJ)": 12.5, "r²SCAN-D4": 11.1}, {"member": "malonate, as C₃H₂O₄²⁻", "note": "[Mn(H₂O)₆]²⁺ + C₃H₂O₄²⁻ ⇌ [Mn(C₃H₂O₄)(H₂O)₄] + 2 H₂O.", "ωB97M-V": 4.6, "PBE0-D3(BJ)": 6.3, "r²SCAN-D4": 6.0}, {"member": "oxalate, as C₂O₄²⁻", "note": "[Mn(H₂O)₆]²⁺ + C₂O₄²⁻ ⇌ [Mn(C₂O₄)(H₂O)₄] + 2 H₂O.", "ωB97M-V": 6.6, "PBE0-D3(BJ)": 7.4, "r²SCAN-D4": 7.2}, {"member": "phosphate, as HPO₄²⁻", "note": "[Mn(H₂O)₆]²⁺ + HPO₄²⁻ ⇌ [Mn(HPO₄)(H₂O)₅] + H₂O.", "ωB97M-V": 3.9, "PBE0-D3(BJ)": 4.3, "r²SCAN-D4": 3.7}, {"member": "sulfate, as SO₄²⁻", "note": "[Mn(H₂O)₆]²⁺ + SO₄²⁻ ⇌ [Mn(SO₄)(H₂O)₅] + H₂O.", "ωB97M-V": 3.6, "PBE0-D3(BJ)": 5.0, "r²SCAN-D4": 4.4}], "agreement": {"margin": 0.5, "all methods": {"on_each_member's_sign": {"agree": 7, "disagree": 0}, "on_each_pair's_order": {"agree": 17, "disagree": 0, "too_close_to_tell": 4}}, "PBE0-D3(BJ) against ωB97M-V": {"on_each_member's_sign": {"agree": 7, "disagree": 0}, "on_each_pair's_order": {"agree": 18, "disagree": 0, "too_close_to_tell": 3}, "mean_difference": 1.19, "mean_absolute_difference_as_percent_of_the_mean_size": 21.6, "mean_absolute_difference_in_changes_between_members_as_percent_of_their_mean_size": 19.4}, "r²SCAN-D4 against ωB97M-V": {"on_each_member's_sign": {"agree": 7, "disagree": 0}, "on_each_pair's_order": {"agree": 18, "disagree": 0, "too_close_to_tell": 3}, "mean_difference": 0.543, "mean_absolute_difference_as_percent_of_the_mean_size": 15.1, "mean_absolute_difference_in_changes_between_members_as_percent_of_their_mean_size": 26.9}}}, {"quantity": "log₁₀ K of binding, with no outer waters", "methods_and_checks": ["Single points in def2-TZVPD and SMD water, with any CCSD(T) in a local approximation (DLPNO) and near its basis limit, on B3LYP-D4's structures and vibrations of the lowest forms that a learned potential proposed, at 25 °C. Each species' form was chosen by ωB97M-V, allowing for outer waters, and so needn't be its lowest without them, or in another method. Against 553 binding constants that were measured, or follow from measured constants, ωB97M-V's values with no outer waters were 9.3 powers of ten off on average (185% of their mean size), with a mean error of +9.3. The other methods' average misses were: PBE0-D3(BJ) 10.0, r²SCAN-D4 10.1, LC-ωPBE-D3(BJ) 10.4, CCSD(T) 9.1 (on 188). Between like-charged cases that differ only in the ion or the ligand, the 2741 changes were off by 121% of their measured mean size, and 93% of the 1754 of a power of ten or more had the right sign. Within one oxidation state, the 2708 changes were off by 120% of their measured mean size, and 93% of the 1736 of a power of ten or more had the right sign. The check of ωB97M-V, whose marks were 2 powers of ten, 50% and 85%, was missed."], "members": [{"member": "1-hydroxyethane-1,1-diphosphonate, as C₂H₆O₇P₂²⁻", "note": "[Mn(H₂O)₆]²⁺ + C₂H₆O₇P₂²⁻ ⇌ [Mn(C₂H₆O₇P₂)(H₂O)₄] + 2 H₂O.", "ωB97M-V": 14.2, "PBE0-D3(BJ)": 15.2, "r²SCAN-D4": 14.8, "LC-ωPBE-D3(BJ)": 15.2}, {"member": "L-tartrate, as C₄H₄O₆²⁻", "note": "[Mn(H₂O)₆]²⁺ + C₄H₄O₆²⁻ ⇌ [Mn(C₄H₄O₆)(H₂O)₃] + 3 H₂O.", "ωB97M-V": 9.9, "PBE0-D3(BJ)": 9.9, "r²SCAN-D4": 9.7, "LC-ωPBE-D3(BJ)": 10.7}, {"member": "catecholate, as C₆H₄O₂²⁻", "note": "[Mn(H₂O)₆]²⁺ + C₆H₄O₂²⁻ ⇌ [Mn(C₆H₄O₂)(H₂O)₄] + 2 H₂O.", "ωB97M-V": 22.4, "PBE0-D3(BJ)": 22.3, "r²SCAN-D4": 22.5, "LC-ωPBE-D3(BJ)": 23.1}, {"member": "malonate, as C₃H₂O₄²⁻", "note": "[Mn(H₂O)₆]²⁺ + C₃H₂O₄²⁻ ⇌ [Mn(C₃H₂O₄)(H₂O)₄] + 2 H₂O.", "ωB97M-V": 12.4, "PBE0-D3(BJ)": 12.7, "r²SCAN-D4": 13.0, "LC-ωPBE-D3(BJ)": 12.8}, {"member": "oxalate, as C₂O₄²⁻", "note": "[Mn(H₂O)₆]²⁺ + C₂O₄²⁻ ⇌ [Mn(C₂O₄)(H₂O)₄] + 2 H₂O.", "ωB97M-V": 13.2, "PBE0-D3(BJ)": 12.9, "r²SCAN-D4": 13.3, "LC-ωPBE-D3(BJ)": 13.4}, {"member": "phosphate, as HPO₄²⁻", "note": "[Mn(H₂O)₆]²⁺ + HPO₄²⁻ ⇌ [Mn(HPO₄)(H₂O)₅] + H₂O.", "ωB97M-V": 11.7, "PBE0-D3(BJ)": 12.6, "r²SCAN-D4": 13.2, "LC-ωPBE-D3(BJ)": 11.9}, {"member": "sulfate, as SO₄²⁻", "note": "[Mn(H₂O)₆]²⁺ + SO₄²⁻ ⇌ [Mn(SO₄)(H₂O)₅] + H₂O.", "ωB97M-V": 9.8, "PBE0-D3(BJ)": 10.7, "r²SCAN-D4": 11.3, "LC-ωPBE-D3(BJ)": 9.9}], "agreement": {"margin": 0.5, "all methods": {"on_each_member's_sign": {"agree": 7, "disagree": 0}, "on_each_pair's_order": {"agree": 17, "disagree": 1, "too_close_to_tell": 3}}, "PBE0-D3(BJ) against ωB97M-V": {"on_each_member's_sign": {"agree": 7, "disagree": 0}, "on_each_pair's_order": {"agree": 17, "disagree": 0, "too_close_to_tell": 4}, "mean_difference": 0.386, "mean_absolute_difference_as_percent_of_the_mean_size": 3.7, "mean_absolute_difference_in_changes_between_members_as_percent_of_their_mean_size": 14.2}, "r²SCAN-D4 against ωB97M-V": {"on_each_member's_sign": {"agree": 7, "disagree": 0}, "on_each_pair's_order": {"agree": 17, "disagree": 0, "too_close_to_tell": 4}, "mean_difference": 0.6, "mean_absolute_difference_as_percent_of_the_mean_size": 4.9, "mean_absolute_difference_in_changes_between_members_as_percent_of_their_mean_size": 17.5}, "LC-ωPBE-D3(BJ) against ωB97M-V": {"on_each_member's_sign": {"agree": 7, "disagree": 0}, "on_each_pair's_order": {"agree": 20, "disagree": 0, "too_close_to_tell": 1}, "mean_difference": 0.486, "mean_absolute_difference_as_percent_of_the_mean_size": 3.6, "mean_absolute_difference_in_changes_between_members_as_percent_of_their_mean_size": 9.2}}}, {"quantity": "the product's shortest bond from the centre to that ligand, in Å", "methods_and_checks": ["B3LYP-D4 in C-PCM water, with no outer waters. Each species' form was chosen by ωB97M-V, allowing for outer waters, and so needn't be its lowest without them, or in another method."], "members": [{"member": "1-hydroxyethane-1,1-diphosphonate, as C₂H₆O₇P₂²⁻", "note": "In [Mn(C₂H₆O₇P₂)(H₂O)₄].", "B3LYP-D4": 2.167}, {"member": "L-tartrate, as C₄H₄O₆²⁻", "note": "In [Mn(C₄H₄O₆)(H₂O)₃].", "B3LYP-D4": 2.145}, {"member": "catecholate, as C₆H₄O₂²⁻", "note": "In [Mn(C₆H₄O₂)(H₂O)₄].", "B3LYP-D4": 2.087}, {"member": "malonate, as C₃H₂O₄²⁻", "note": "In [Mn(C₃H₂O₄)(H₂O)₄].", "B3LYP-D4": 2.112}, {"member": "oxalate, as C₂O₄²⁻", "note": "In [Mn(C₂O₄)(H₂O)₄].", "B3LYP-D4": 2.146}, {"member": "phosphate, as HPO₄²⁻", "note": "In [Mn(HPO₄)(H₂O)₅].", "B3LYP-D4": 2.086}, {"member": "sulfate, as SO₄²⁻", "note": "In [Mn(SO₄)(H₂O)₅].", "B3LYP-D4": 2.137}]}]}